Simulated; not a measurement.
{"formula": "Ni6GaSn", "space_group": "P4/mmm", "property": "magnetic ground state among collinear orders", "method": {"name": "r²SCAN", "program": "dft", "known_error": "On metals of V to Ni other than oxides and halides in our tests, it told rightly whether a magnet has a net moment or is an antiferromagnet in 82 of 96, made strong magnets' net moments 14% too large on average, and gave moments to 13 of 22 that have no magnetic order. Its competing phases and elements may have used any of our builds. Put on one zero, their energies agreed within 0.13 meV per atom in nine of ten, but about one magnetic run in fifty ended in another state."}, "notes": ["The moments are spins alone, and a site's is that within a sphere whose radius is about 0.4 of its atom's shortest bond.", "A label such as Ni1 counts that element's sites, in the structure's order.", "The values with spin–orbit coupling rest on a further run, with no atom moved and the spins started along c. All the others leave it out.", "Plain r²SCAN's moments in the antiferromagnetic metals that we tested were about right where the measured ones are large, but 1 to 2 μB too high where those are about 2 μB or less. Plain r²SCAN also gives moments, small or large, to many metals that have no magnetic order."], "caution": "Some of these results are doubtful; see the notes after them.", "structure": {"cell": {"a": 3.631, "c": 7.177}, "sites": [["Ni", "1a", 0, 0, 0], ["Ni", "1b", 0, 0, 0.5], ["Ni", "4i", 0, 0.5, 0.2369], ["Ga", "1c", 0.5, 0.5, 0], ["Sn", "1d", 0.5, 0.5, 0.5]], "relaxed_in": "r²SCAN", "starting_structure": "a calculated one, made by putting other elements into a structure from the Materials Project or the Crystallography Open Database and relaxing it with the learned potential PET-OMat"}, "values": {"magnetic_order": "antiferromagnetic", "kind_of_order_is_decided_in_this_method": false, "net_moment_μB_per_formula_unit": 0.0, "site_moments_μB": {"Ni1": [0.52, -0.52], "Ni3": [0.3, -0.3]}, "with_spin_orbit": {"sizes_of_spin_moments_μB": {"Ni": {"from": 0.0, "to": 0.51}}}, "without_it_on_the_same_k_points": {"sizes_of_spin_moments_μB": {"Ni": {"from": 0.0, "to": 0.52}}}, "list_of_orders": [{"order": "the ground state's order (spins opposed in none of the Ni1–Ni1 pairs at 3.63 Å and all of the Ni3–Ni3 pairs at 3.78 Å)", "energy_meV_per_magnetic_atom": -2.4}, {"order": "parallel spins", "energy_meV_per_magnetic_atom": 0}, {"order": "spins opposed in half of the Ni1–Ni1 pairs at 3.63 Å and none of the Ni3–Ni3 pairs at 3.78 Å (0.2 μB on only 1/5 of the Ni)", "energy_meV_per_magnetic_atom": 16.5}]}, "ground_state": {"method": "r²SCAN", "program": "dft", "energy_above_hull_meV_per_atom": 9}, "notes_on_the_results": {"notes": ["By their coarse meshes of k-points, the list's energies can be several meV off.", "The magnetic order is undecided, since the lowest states are too close to rank with confidence. One of them has a net moment of 1.3 μB per formula unit, and the values are for another. Spins are parallel out to 3.63 Å, and opposed in all of the Ni3–Ni3 pairs at 3.78 Å and in none at 4.26 Å. The spins form (001) layers 1.7 to 3.8 Å apart, three up and three down.", "This is the lowest state found from 15 collinear starts. The list's distances and energies, per magnetic atom, are from rougher runs with fewer k-points, on the structure relaxed from parallel spins. With the full k-points, and relaxed only where that promised a gain, this state lies 2.0 meV per magnetic atom below parallel spins. Relaxing this order promised next to no gain, so its structure is the one to which the parallel start relaxed. The list leaves out the state without moments, which lies at +17.0. The atoms that count as magnetic here are 5/6 of the Ni."]}}